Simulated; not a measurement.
{"material": "amorphous Sb₁₁Ge₆Se₇₃Te₁₀", "family": "infrared chalcogenide glasses", "design": {"base": "Se", "second": "Te", "second_percent": 10, "third": "Sb", "third_percent": 11, "fourth": "Ge", "fourth_percent": 6}, "nominal_atomic_percent": {"Ge": 6.0, "Sb": 11.0, "Se": 73.0, "Te": 10.0}, "method": "One cell of this glass, which learned potentials quenched from the melt and DFT then relaxed. One cell's values scatter about the glass's. The melts were cooled under a load, which was chosen to bring six trial glasses near their measured densities. So fast a quench leaves more disorder than a real glass has, and the composition may really crystallise or unmix. VASP then calculated the cells in r²SCAN+rVV10 at one k-point, without spin. A cell counts as relaxed if no force is over 0.15 eV/Å. A learned potential proposes how the ions follow a strain or a field, and directions in which it slides are pinned. That can leave one cell's modulus a fifth too high. The moduli are Voigt's averages, an upper bound. Neighbours are counted within 0.4 Å of the sum of their covalent radii but not across four-membered rings, and their means are over the atoms. The mean bond length averages each kind of bond's median. The formation energy is from the elements' crystals and molecules, whose runs had their own cutoff and k-meshes, with no correction. The electrons' responses are plain r²SCAN's. The spectrum is of independent electrons on a finer mesh, with the empty bands raised by HSE06's shift. Tauc's line is fitted where α is 100,000 to 400,000 per cm. The index is at 1550 nm, from that spectrum alone. The index leaves out the defects' absorption, below the Tauc gap or under 0.25 eV in r²SCAN. A nearly gapless cell's index can be a fifth from the others'.", "check_against_measurements": {"summary": "Against measurements on chalcogenide films and glasses, this method's mean error, and its root-mean-square error in a change, were: density 3% low and 4% (32 cases, and 1 with no value); Young's modulus 14% low and 20% (32 cases); index 7% high and 11% (18 cases); dielectric constant κ 4% high and 24% (8 cases, and 2 with no value); Tauc gap 22% low and 29% (27 cases). Over amorphous materials of all sorts, they were 1% high and 2% for 50 bond lengths, and 1% high and 13% for 53 coordination numbers. Between like materials the Tauc gap did no better than predicting no change. There were too few cases to judge dielectric constant κ. No formation energy or thermal conductivity was compared.", "properties": {"density": {"bar": "met", "least_change_taken_as_resolved": "10%"}, "Young's modulus": {"bar": "missed, with an error in a change of 20%, against a bar of 13% and 44% for predicting no change", "least_change_taken_as_resolved": "22%"}, "refractive index": {"bar": "missed, with an error in a change of 11%, against a bar of 3.5% and 22% for predicting no change", "least_change_taken_as_resolved": "13%"}, "mean bond length": {"bar": "missed, with an error in a change of 2.7% among films, against a bar of 2% and 22% for predicting no change", "least_change_taken_as_resolved": "4%"}, "mean coordination number": {"bar": "missed, with an error in a change of 13% (15% among films), against a bar of 10% and 69% for predicting no change", "least_change_taken_as_resolved": "17%"}}, "failed": {"Tauc gap, between like materials": "an error in a change of 29%, against a bar of 9% and 24% for predicting no change"}}, "atoms_in_the_cell": {"Ge": 6, "Sb": 10, "Se": 72, "Te": 10}, "density_g_per_cm3": 4.641, "youngs_modulus_gpa": 14.7, "mean_coordination": 2.306, "mean_bond_length_angstrom": 2.499, "formation_energy_ev_per_atom": -0.015, "bulk_modulus_gpa": 13.001, "shear_modulus_gpa": 5.604, "failures": [], "structure_from_the_learned_potential": {"cubic_cell_side_angstrom": 14.424, "positions_angstrom": {"Ge": [[13.833, 2.065, 2.206], [5.287, 12.148, 0.465], [7.387, 3.729, 11.108], [8.534, 10.881, 13.946], [3.343, 14.423, 0.559], [3.288, 1.155, 7.327]], "Sb": [[4.539, 5.26, 11.297], [11.024, 8.937, 5.56], [0.943, 11.951, 5.775], [4.052, 9.541, 5.331], [0.604, 7.594, 0.704], [10.873, 7.521, 9.211], [4.827, 3.819, 1.004], [13.629, 1.231, 5.435], [6.727, 13.913, 6.587], [8.015, 8.191, 11.41]], "Se": [[8.317, 12.027, 11.843], [12.334, 5.674, 4.458], [1.741, 3.725, 12.716], [6.726, 4.076, 5.314], [9.532, 9.467, 7.602], [1.164, 0.07, 7.351], [10.744, 3.594, 14.002], [2.199, 3.978, 10.402], [2.866, 8.662, 7.462], [1.214, 13.399, 0.165], [7.766, 1.764, 8.259], [1.659, 5.998, 5.395], [4.192, 10.154, 14.154], [11.132, 0.092, 9.67], [6.669, 5.146, 12.861], [6.809, 11.792, 4.889], [0.685, 9.328, 5.027], [13.55, 9.571, 3.282], [12.254, 3.561, 8.926], [0.118, 9.584, 11.66], [11.184, 7.289, 1.242], [6.347, 10.123, 6.496], [12.797, 9.063, 8.407], [2.806, 5.496, 13.832], [9.597, 11.579, 3.772], [6.976, 10.436, 10.632], [7.482, 11.993, 1.303], [0.262, 10.135, 1.285], [4.299, 0.678, 9.441], [14.416, 5.796, 7.103], [10.59, 14.373, 1.156], [11.817, 1.928, 3.44], [5.975, 7.682, 8.674], [5.875, 4.146, 9.365], [13.009, 6.07, 10.582], [4.789, 0.853, 5.51], [3.82, 9.134, 1.784], [4.593, 7.794, 10.554], [11.957, 13.63, 5.133], [10.496, 8.867, 11.39], [0.798, 0.543, 3.434], [12.346, 12.558, 12.449], [12.765, 7.143, 13.928], [11.248, 5.246, 2.403], [12.339, 12.157, 6.952], [1.554, 13.197, 12.26], [0.316, 4.257, 2.455], [13.7, 1.59, 14.27], [4.302, 13.206, 2.343], [7.946, 1.203, 13.77], [4.509, 6.809, 7.054], [7.719, 8.668, 13.915], [5.591, 7.567, 2.24], [4.8, 13.757, 13.215], [9.605, 4.405, 10.534], [10.136, 5.34, 12.633], [8.385, 0.467, 4.803], [1.625, 8.07, 12.77], [1.22, 10.732, 8.123], [8.15, 3.364, 2.012], [2.569, 11.644, 9.86], [7.125, 1.415, 11.614], [6.254, 2.135, 2.446], [9.278, 9.284, 3.629], [11.526, 1.593, 7.844], [3.108, 3.509, 7.263], [13.131, 3.764, 13.669], [10.608, 6.413, 5.911], [3.447, 12.058, 5.397], [8.095, 5.086, 3.775], [2.77, 2.231, 1.107], [10.874, 10.559, 0.063]], "Te": [[0.365, 3.446, 8.102], [4.17, 5.615, 3.169], [1.783, 3.588, 4.543], [13.852, 14.066, 11.086], [10.202, 14.22, 13.019], [10.308, 12.274, 8.512], [11.582, 12.133, 1.966], [4.778, 12.646, 9.073], [8.734, 2.608, 6.171], [0.167, 7.815, 9.765]]}}, "structure_relaxed_by_dft": {"cubic_cell_side_angstrom": 14.553, "positions_angstrom": {"Ge": [[13.943, 1.992, 2.189], [5.455, 12.375, 0.603], [7.353, 3.493, 10.942], [8.708, 11.08, 14.206], [3.408, 0.067, 0.581], [3.192, 1.179, 7.409]], "Sb": [[4.606, 5.216, 11.317], [11.19, 8.998, 5.746], [1.057, 11.902, 5.721], [4.215, 9.446, 5.449], [0.599, 7.801, 0.688], [10.923, 7.562, 9.508], [4.787, 4.004, 1.022], [13.752, 1.201, 5.462], [6.705, 14.161, 6.759], [8.073, 8.175, 11.896]], "Se": [[8.282, 11.978, 12.003], [12.253, 5.662, 4.519], [1.756, 3.772, 12.771], [6.726, 4.045, 5.198], [9.77, 9.645, 7.81], [1.111, 0.04, 7.322], [10.745, 3.742, 14.157], [2.117, 3.931, 10.436], [2.927, 8.544, 7.5], [1.305, 13.518, 0.199], [8.02, 1.603, 8.196], [1.541, 6.036, 5.447], [4.358, 10.369, 14.396], [11.745, 0.161, 9.729], [6.672, 4.66, 12.884], [6.813, 11.752, 4.954], [0.693, 9.37, 4.963], [13.622, 9.811, 3.292], [12.465, 3.716, 9.231], [0.17, 9.725, 11.706], [11.3, 7.553, 1.333], [6.438, 10.173, 6.736], [12.793, 9.075, 8.582], [2.829, 5.573, 13.827], [9.169, 11.726, 4.561], [6.776, 10.335, 11.196], [7.683, 12.332, 1.379], [0.241, 10.321, 1.314], [4.125, 0.6, 9.535], [14.394, 5.807, 7.077], [10.547, 0.43, 0.766], [11.896, 1.7, 3.342], [6.102, 7.776, 8.746], [5.888, 4.196, 9.252], [13.077, 6.206, 10.854], [4.752, 0.88, 5.624], [3.94, 9.234, 1.825], [4.739, 7.805, 10.662], [12.122, 13.704, 5.262], [10.492, 9.037, 11.585], [0.843, 0.566, 3.447], [12.694, 13.057, 12.546], [12.834, 7.275, 14.136], [11.145, 5.484, 2.428], [12.616, 12.237, 7.056], [1.759, 12.953, 12.504], [0.153, 4.256, 2.412], [13.826, 1.54, 14.386], [4.394, 13.483, 2.419], [7.959, 1.178, 13.457], [4.621, 6.761, 7.215], [8.01, 8.827, 14.4], [5.655, 7.541, 2.155], [4.939, 13.963, 13.429], [9.662, 3.932, 10.5], [10.198, 5.187, 12.426], [8.255, 0.308, 4.76], [1.684, 8.347, 12.913], [1.197, 10.699, 8.111], [8.179, 3.602, 1.806], [2.592, 11.502, 9.907], [7.097, 1.144, 11.296], [6.358, 2.24, 2.211], [9.437, 9.541, 3.814], [11.714, 1.816, 8.011], [3.042, 3.542, 7.36], [13.14, 3.716, 13.867], [10.614, 6.479, 6.024], [3.583, 11.976, 5.479], [8.276, 5.075, 3.833], [2.78, 2.313, 0.948], [11.094, 11.081, 0.046]], "Te": [[0.379, 3.529, 8.202], [4.212, 5.735, 3.298], [1.645, 3.658, 4.487], [14.458, 14.103, 11.078], [10.297, 14.484, 12.825], [10.712, 12.483, 8.727], [11.578, 12.863, 1.786], [4.683, 12.696, 9.172], [8.726, 2.549, 5.996], [0.132, 7.852, 9.886]]}}, "run_times": ["melt and quench on a learned NEP in LAMMPS, and an anneal on PET-MAD-S 1.6, 6 runs (97 to 102 atoms): 1,037 to 1,160 s each on 4 vCPUs (AMD EPYC).", "r²SCAN+rVV10 relaxation in VASP, 6 runs (97 to 102 atoms): 771 to 2,052 s each on 16 vCPUs (AMD EPYC, Intel Xeon).", "r²SCAN response to a field in VASP, 2 runs (97 to 102 atoms): 2,797 to 4,139 s each on 16 vCPUs (AMD EPYC).", "r²SCAN+rVV10 force constants in VASP, 2 runs (97 to 102 atoms): 708 to 983 s each on 16 vCPUs (AMD EPYC).", "r²SCAN+rVV10 elastic constants in VASP, 6 runs (97 to 102 atoms): 711 to 3,137 s each on 16 vCPUs (AMD EPYC, Intel Xeon).", "HSE06 levels in VASP, 4 runs (97 to 102 atoms): 206 to 325 s each on 16 vCPUs (AMD EPYC, Intel Xeon).", "r²SCAN optical spectrum in VASP, 4 runs (97 to 102 atoms): 402 to 988 s each on 16 vCPUs (AMD EPYC, Intel Xeon).", "r²SCAN response to a field in VASP, with no result, 2 runs: 118 to 8,631 s each on 16 vCPUs (AMD EPYC)."]}